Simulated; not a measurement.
{"formula": "CuMn3Br8", "space_group": "C2/m", "property": "refractive index and optical absorption", "method": {"name": "r²SCAN+U+rVV10 by independent particles, moved to HSE06's gap, without excitons, local fields, phonons or spin–orbit coupling", "program": "dft", "known_error": "We have no test on magnets, and in our tests on 54 other crystals with direct gaps over 1.2 eV, it missed the refractive index measured below the gap by 3% on average."}, "notes": ["HSE06 can hold up moments and open a false gap in a compound that is really a metal, as many with one d electron or a mixed valence are.", "The onsets share the error of HSE06's gap. In our tests on 44 magnetic insulators of 3d metals, HSE06 missed the measured gap, mostly an edge of absorption, by 0.7 eV on average, and was usually too wide.", "The remaining notes are on the crystal's structure and ground state.", "r²SCAN binds monovalent Cu in halides too weakly against divalent Cu and the metal, by 0.3 to 0.5 eV for each Cu atom in our tests against measurement. So it makes the real CuCl, CuBr and CuI unstable, and halides with less Cu too stable.", "r²SCAN+U+rVV10 can choose the wrong magnetic order, or give one to a crystal that really has none."], "caution": "Some of these results are doubtful; see the notes after them.", "structure": {"cell": {"a": 13.078, "b": 7.724, "c": 7.702, "beta": 126.17}, "sites": [["Cu", "2a", 0, 0, 0], ["Mn", "2b", 0, 0.5, 0], ["Mn", "4e", 0.25, 0.25, 0], ["Br", "4i", 0.231, 0, 0.2319], ["Br", "4i", 0.2463, 0, 0.7545], ["Br", "8j", -0.0003, 0.2514, 0.7563]], "relaxed_in": "r²SCAN+U+rVV10 (U = 1.7 eV on Mn)", "starting_structure": "a calculated one from the Alexandria database"}, "values": {"refractive_index_at_long_wavelengths": 2.08, "electronic_permittivity": 4.31, "refractive_index_at_589_nm": 2.14, "refractive_index_at_589_nm_by_polarisation": {"at 6° from c": 2.03, "along b": 2.17, "nearly perpendicular to the bc plane": 2.22}, "birefringence_at_long_wavelengths": 0.13, "birefringence_at_589_nm": 0.186, "abbe_number": null, "onset_of_direct_absorption_at_1_per_μm_eV": 1.67, "onset_above_band_gap_eV": 0.31, "onset_of_direct_absorption_at_10_per_μm_eV": 2.27, "direct_absorption_at_589_nm_per_μm": 4.3, "efficiency_of_an_ideal_solar_cell_0.5_μm_thick_by_direct_absorption_percent": 25.2}, "ground_state": {"method": "r²SCAN+U+rVV10", "program": "dft", "energy_above_hull_meV_per_atom": 23, "magnetic_order": "antiferromagnetic"}, "notes_on_the_results": {"notes": ["Every transition is moved up by 1.13 eV, which makes the least direct gap 1.36 eV, as in HSE06. That is also its band gap.", "The transition across r²SCAN+U+rVV10's least direct gap is forbidden or nearly so: its Kane energy 2|p|²/m is under 0.01 eV. No transition at that point up to 3.0 eV higher has a mean Kane energy of 1 eV.", "Direct absorption that is under 1 per μm, but can still matter in a thick piece, begins at the least direct gap of 1.36 eV.", "Some polarisation reaches 1 per μm at 1.61 eV, and at 1.70 eV all of them do, a spread of 0.09 eV. The first polarisation lies at 21° from c and the last along b, 90° apart.", "Up to 8 eV, the mean ε₂, smoothed by 0.1 eV, has peaks of 1.8 at 2.3 eV and 0.85 at 3.9 eV.", "Light of 589 nm lies above the direct gap, so the index there is the real part of a complex one, which we haven't tested and which can change fast with the wavelength. The mean index doesn't rise from 656 nm to 486, where it is 2.19 and 2.02, so it has no Abbe number.", "Sunlight (AM1.5G) offers 34.3 mA/cm² above the band gap of 1.36 eV, of which a film 500 nm thick on a mirror, with no reflection at its front, absorbs 25.8. With only the radiative loss of a perfect absorber with that gap, a film's efficiency would be 25.2%. That is as uncertain as the absorption near the edge.", "The shift exceeds the gap that it corrects, so the strength of the absorption near the edge is uncertain. Where that absorption is strong, the index is uncertain too, even at long wavelengths. In a magnet one shift for all transitions is crude, and those within an ion's own shell, which colour many such crystals, are missing. Its magnetic order, with its orbitals, has less symmetry than the given structure, and so adds to any difference between polarisations. Domains, or warmth, would average that part out. Local fields would lower the index and the absorption most for light polarised perpendicular to its layers. In our tests on four layered semiconductors, that index less the one within the layers was 0.2 to 0.6 too high, so a large birefringence may be half the real one, and a small one many times too small or of the wrong sign.", "The remaining notes are on the crystal's structure and ground state.", "In its magnetic order, a distortion shifts atoms by up to 0.01 Å, which is averaged out in the structure that is given.", "The crystal has moments on Cu, which has no U, and in our tests on such compounds so narrow a gap in r²SCAN+U+rVV10 was typically a seventh of HSE06's."]}, "run_times": {"this_property": ["HSE06 single point with band energies (24 atoms, 12 k-points, bands at 6 k-points, spin-polarised): 66 s on 16 vCPUs (AMD EPYC).", "r²SCAN+U+rVV10 single point with independent-particle optics (24 atoms, 192 k-points, 263 bands, k·p interpolation between the k-points, spin-polarised): 10 min on 16 vCPUs (Intel Xeon).", "r²SCAN+U+rVV10 single point with independent-particle optics (24 atoms, 192 k-points, 1 k-point for the optics, 61 empty bands, spin-polarised): 2.2 min on 16 vCPUs (AMD EPYC).", "Together these used 3.6 vCPU-hours."]}}